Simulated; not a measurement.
{"formula": "LuAg(CO3)2", "space_group": "C2/c", "property": "spin–orbit splittings at the band edges", "method": {"name": "r²SCAN with spin–orbit coupling", "program": "dft", "known_error": "In our tests on 11 semiconductors with no atom heavier than tellurium, r²SCAN's split-off energies were typically 5% under the measured ones (in Carrier and Wei, arXiv:cond-mat/0403409), while its gaps are usually too narrow, and its spin splittings have had only one test against measurement (Sakano et al., arXiv:1205.3005)."}, "notes": ["The bands, and so the gap, were made self-consistent with spin–orbit coupling, with no atom moved.", "The crystal has an inversion, which with time reversal keeps every level twofold, so no band's spins are split.", "r²SCAN puts lutetium's filled 4f level too high, so it may form the valence top here or mix into it, where a real crystal's doesn't.", "Coordinates of k are in the reciprocal axes of the conventional cell.", "The remaining notes are on the crystal's structure and ground state.", "r²SCAN puts Cu's and Ag's filled d levels too high, so such a compound's gap is typically 0.8 to 1.5 eV too narrow, and can close."], "caution": "The crystal's structure or ground state is in some doubt; see the notes after the results.", "values": {"r²SCAN_gap_without_the_coupling_eV": 3.56, "r²SCAN_gap_with_the_coupling_eV": 3.53, "valence_top_at": "near k = (0.08, 0, 0.21)", "conduction_bottom_at": "Γ", "valence_spin_splitting_meV": 0, "valence_spin_splitting_coefficient_α_eV_Å": 0, "conduction_spin_splitting_meV": 0, "conduction_spin_splitting_coefficient_α_eV_Å": 0}, "structure": {"cell": {"a": 9.411, "b": 8.167, "c": 7.068, "beta": 119.06}, "sites": [["Ag", "4e", 0, 0.0703, 0.25], ["Lu", "4e", 0, 0.5841, 0.25], ["C", "8f", 0.2374, 0.3615, 0.2746], ["O", "8f", 0.0904, 0.3742, 0.1126], ["O", "8f", 0.1551, 0.2204, 0.7391], ["O", "8f", 0.2378, 0.0572, 0.5558]], "relaxed_in": "r²SCAN", "starting_structure": "a guess, made by putting other elements into another crystal's structure, and relaxing or resizing it with learned potentials"}, "ground_state": {"method": "r²SCAN", "program": "dft", "energy_above_hull_meV_per_atom": 0, "magnetic_order": "none"}, "notes_on_the_results": {"notes": ["Without the coupling, neither edge is a threefold level that lies clear of the other bands, so no split-off energy is given.", "The remaining notes are on the crystal's structure and ground state.", "The crystal's relaxation moved far from the starting structure."]}, "run_times": {"this_property": ["r²SCAN+SOC single point with band energies (20 atoms, 36 k-points, with a search for the band edges over many further k-points): 22 s on 16 vCPUs (Intel Xeon)."]}}